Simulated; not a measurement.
{"material": "amorphous Ta₁O₁.₅₂N₀.₆₅ on 4H-SiC", "family": "amorphous insulators on GaN and silicon carbide", "design": {"channel": "4H-SiC", "host": "Ta", "guest": null, "share": 0.3, "nitrogen": 0.3}, "what": "one cell of amorphous Ta₁O₁.₅₂N₀.₆₅", "formula": "Ta31N21O46", "method": "Quenched from the melt with the learned potential PET-MAD, which also gave the vibrations, and relaxed with its cell in r²SCAN (our DFT code). The gap with vibrations is from one snapshot, so its difference from the gap at rest is noisy. A gap is at Γ. It passes over one filled level for every 20 anions, and up to as many empty ones that are spread over fewer than ten atoms. The optical permittivity is from r²SCAN in VASP.", "check_against_measurements": {"summary": "Barriers for holes were compared with 18 photoemission values from three groups, mostly of simple oxides on GaN. A change of insulator within one group's values was 0.63 eV off, against 1.03 eV for predicting no change, but among the metal oxides alone it was hardly better than predicting no change. Barriers for electrons failed the same check (1.6 eV off, no better than no change), and oxynitrides, the interface's own dipole and the other properties are unchecked.", "properties": {"barrier for holes": {"bar": "missed, with an error in a change of 0.63 eV, where 0.5 was allowed and predicting no change gives 1.03", "least_change_taken_as_resolved": "0.65 eV"}}, "failed": {"barrier for electrons": "an error in a change of 1.63 eV, against a bar of 0.50 and 1.60 for predicting no change"}}, "known_limit": "Against 12 measured cases on GaN and SiC, ten of this method's conduction edges were within about 0.8 eV, as often high as low. MgO's was about 3 eV too low, and that of an oxide of Al and Ti 1.5 eV too high. So a change in the barrier for electrons between insulators was no better than predicting none.", "caveats": ["By our own rule, a cell is partly crystallised if its cations' strongest Bragg peak is over half a perfect crystal's. Glassy ones have 0.15 to 0.4 of it, and some lie between.", "The hybrid's gaps of these glasses can miss those of real films by about 2 eV either way. Silica's is 9.9 eV against a measured 8.9 (Afanas'ev and Stesmans, 2000), and MgO's barriers on GaN are 2.3 eV for holes and 0.1 for electrons, against a measured 1.2 and 2.8 (Supardan and colleagues, 2019)."], "quench_ps": 13.8, "partly_crystallised": false, "density_g_cm3": 8.19, "optical_permittivity_zz": 6.128, "gap_ev": {"r2scan": 2.864, "hse06": 3.67, "dielectric_dependent_pbe0": 3.749, "dielectric_dependent_pbe0_with_vibrations": 3.568}, "cations": {"Ta": {"anions_around": 5.613, "median_bond_angstrom": 2.001}}, "largest_force_left_ev_angstrom": 0.049, "structure_from_learned_potential": {"lattice_angstrom": [[11.066, 0.0, 0.0], [0.0, 11.066, 0.0], [0.0, 0.0, 11.066]], "sites_fractional": [["N", 0.9699, 0.1433, 0.2064], ["Ta", 0.9207, 0.1415, 0.3692], ["Ta", 0.0404, 0.4691, 0.0201], ["N", 0.0234, 0.2902, 0.9638], ["Ta", 0.095, 0.2104, 0.0985], ["Ta", 0.1704, 0.7339, 0.8728], ["O", 0.0094, 0.9915, 0.3875], ["O", 0.8516, 0.6645, 0.5693], ["Ta", 0.2292, 0.4567, 0.766], ["O", 0.3346, 0.5205, 0.2129], ["O", 0.6026, 0.7679, 0.8577], ["O", 0.6273, 0.1189, 0.2759], ["N", 0.461, 0.7131, 0.1225], ["N", 0.9139, 0.447, 0.3155], ["O", 0.7728, 0.6602, 0.3214], ["Ta", 0.6942, 0.1455, 0.9014], ["O", 0.0215, 0.1327, 0.7683], ["O", 0.8043, 0.2625, 0.8554], ["O", 0.1437, 0.0297, 0.5934], ["Ta", 0.5762, 0.2621, 0.1888], ["O", 0.2742, 0.2233, 0.1118], ["Ta", 0.5055, 0.1538, 0.6677], ["N", 0.046, 0.5105, 0.526], ["N", 0.0293, 0.7337, 0.7557], ["O", 0.4318, 0.9927, 0.7912], ["O", 0.6919, 0.8202, 0.6242], ["O", 0.7877, 0.2564, 0.4022], ["O", 0.8268, 0.1715, 0.6183], ["O", 0.8138, 0.0398, 0.9878], ["Ta", 0.4133, 0.4878, 0.3547], ["N", 0.2719, 0.8314, 0.9856], ["Ta", 0.313, 0.9898, 0.9175], ["O", 0.711, 0.8688, 0.1808], ["Ta", 0.1675, 0.64, 0.4785], ["N", 0.671, 0.0263, 0.7731], ["O", 0.8176, 0.5949, 0.8128], ["O", 0.2503, 0.3653, 0.4098], ["Ta", 0.1934, 0.1566, 0.6985], ["Ta", 0.5925, 0.7287, 0.2324], ["O", 0.2533, 0.143, 0.858], ["O", 0.6284, 0.809, 0.409], ["Ta", 0.3669, 0.8505, 0.1401], ["Ta", 0.1062, 0.9799, 0.2432], ["O", 0.0311, 0.2548, 0.4281], ["Ta", 0.3168, 0.3851, 0.1007], ["O", 0.6021, 0.2767, 0.5901], ["O", 0.5798, 0.6106, 0.6099], ["Ta", 0.4754, 0.391, 0.8805], ["O", 0.8896, 0.5143, 0.0762], ["O", 0.8252, 0.7759, 0.9698], ["Ta", 0.4129, 0.618, 0.648], ["O", 0.5941, 0.5133, 0.8854], ["N", 0.127, 0.5462, 0.6275], ["N", 0.1359, 0.3181, 0.6975], ["N", 0.5391, 0.2383, 0.8276], ["N", 0.5507, 0.5877, 0.3378], ["Ta", 0.5671, 0.8753, 0.7256], ["Ta", 0.5873, 0.9904, 0.382], ["O", 0.1489, 0.04, 0.0767], ["Ta", 0.7646, 0.0159, 0.6084], ["N", 0.2752, 0.6425, 0.7749], ["O", 0.1158, 0.6237, 0.9958], ["Ta", 0.3264, 0.2011, 0.4063], ["O", 0.8768, 0.3993, 0.6649], ["Ta", 0.7932, 0.517, 0.2262], ["O", 0.6168, 0.1626, 0.0504], ["Ta", 0.7573, 0.3352, 0.5462], ["Ta", 0.9503, 0.5844, 0.6862], ["O", 0.9077, 0.9298, 0.6466], ["Ta", 0.9694, 0.2899, 0.7889], ["Ta", 0.7044, 0.6467, 0.9237], ["Ta", 0.068, 0.8837, 0.6576], ["N", 0.1154, 0.388, 0.1643], ["N", 0.4838, 0.3576, 0.0574], ["N", 0.5764, 0.0174, 0.5682], ["O", 0.1164, 0.7969, 0.5176], ["Ta", 0.0741, 0.4176, 0.3561], ["O", 0.9827, 0.8808, 0.1632], ["N", 0.4521, 0.3086, 0.3154], ["Ta", 0.8369, 0.8998, 0.0783], ["N", 0.283, 0.422, 0.9346], ["N", 0.341, 0.597, 0.4912], ["O", 0.1772, 0.9109, 0.7961], ["O", 0.4318, 0.7931, 0.6601], ["Ta", 0.6971, 0.6682, 0.4938], ["O", 0.0269, 0.4737, 0.8336], ["O", 0.7218, 0.4845, 0.4832], ["O", 0.4149, 0.9999, 0.0529], ["O", 0.1362, 0.585, 0.3231], ["O", 0.4349, 0.0705, 0.3928], ["O", 0.2289, 0.8604, 0.2511], ["O", 0.4933, 0.8901, 0.2652], ["O", 0.6934, 0.3781, 0.2068], ["O", 0.7715, 0.0184, 0.4312], ["O", 0.21, 0.1142, 0.3178], ["N", 0.395, 0.446, 0.7154], ["N", 0.3478, 0.1832, 0.5956], ["O", 0.6881, 0.6284, 0.101]]}, "structure_after_r2scan": {"lattice_angstrom": [[11.219, -0.11, 0.119], [-0.11, 11.053, 0.023], [0.119, 0.023, 10.858]], "sites_fractional": [["N", 0.9735, 0.1411, 0.2066], ["Ta", 0.9188, 0.1383, 0.3724], ["Ta", 0.035, 0.4686, 0.0203], ["N", 0.0257, 0.2893, 0.9611], ["Ta", 0.0974, 0.2083, 0.0951], ["Ta", 0.1727, 0.7327, 0.8717], ["O", 0.0061, 0.9893, 0.3904], ["O", 0.8546, 0.6669, 0.5726], ["Ta", 0.2373, 0.4627, 0.7577], ["O", 0.3357, 0.5179, 0.214], ["O", 0.6008, 0.7722, 0.8581], ["O", 0.6193, 0.1183, 0.2823], ["N", 0.4665, 0.7133, 0.1189], ["N", 0.9176, 0.4532, 0.3157], ["O", 0.7718, 0.6645, 0.3221], ["Ta", 0.693, 0.1511, 0.8998], ["O", 0.0232, 0.1315, 0.7689], ["O", 0.8056, 0.2667, 0.853], ["O", 0.1477, 0.0333, 0.5918], ["Ta", 0.5742, 0.2632, 0.1905], ["O", 0.2724, 0.2228, 0.1067], ["Ta", 0.5108, 0.1584, 0.671], ["N", 0.0467, 0.5145, 0.525], ["N", 0.0319, 0.7342, 0.7576], ["O", 0.4305, 0.9898, 0.7997], ["O", 0.699, 0.8278, 0.6297], ["O", 0.7877, 0.2538, 0.3924], ["O", 0.8364, 0.1687, 0.6063], ["O", 0.8099, 0.0429, 0.9849], ["Ta", 0.4102, 0.4823, 0.3573], ["N", 0.2703, 0.8285, 0.9902], ["Ta", 0.3073, 0.9916, 0.9281], ["O", 0.7068, 0.8726, 0.1831], ["Ta", 0.1658, 0.6457, 0.4722], ["N", 0.6666, 0.0368, 0.7667], ["O", 0.8147, 0.5969, 0.8131], ["O", 0.2451, 0.3594, 0.4077], ["Ta", 0.195, 0.1601, 0.7001], ["Ta", 0.5923, 0.7264, 0.2356], ["O", 0.2535, 0.1446, 0.8602], ["O", 0.6263, 0.8052, 0.413], ["Ta", 0.366, 0.8425, 0.1443], ["Ta", 0.1065, 0.9745, 0.246], ["O", 0.0238, 0.2567, 0.4308], ["Ta", 0.3188, 0.3857, 0.096], ["O", 0.6112, 0.2746, 0.588], ["O", 0.5825, 0.612, 0.6105], ["Ta", 0.4746, 0.3967, 0.8744], ["O", 0.8856, 0.512, 0.0772], ["O", 0.8223, 0.783, 0.9671], ["Ta", 0.4067, 0.6127, 0.6438], ["O", 0.5909, 0.5196, 0.89], ["N", 0.1248, 0.5511, 0.6261], ["N", 0.1374, 0.3202, 0.6941], ["N", 0.5405, 0.2368, 0.8326], ["N", 0.5496, 0.5797, 0.3337], ["Ta", 0.558, 0.8771, 0.7239], ["Ta", 0.58, 0.9867, 0.3848], ["O", 0.1531, 0.0371, 0.0739], ["Ta", 0.7662, 0.0106, 0.608], ["N", 0.2835, 0.6503, 0.7734], ["O", 0.1165, 0.6189, 0.9978], ["Ta", 0.3244, 0.1955, 0.4108], ["O", 0.8805, 0.3995, 0.661], ["Ta", 0.7909, 0.5178, 0.2332], ["O", 0.6197, 0.162, 0.0559], ["Ta", 0.7651, 0.3344, 0.5395], ["Ta", 0.9515, 0.5836, 0.6865], ["O", 0.9109, 0.9344, 0.6484], ["Ta", 0.9733, 0.2894, 0.7858], ["Ta", 0.7021, 0.653, 0.9233], ["Ta", 0.0687, 0.8884, 0.6593], ["N", 0.1151, 0.3844, 0.162], ["N", 0.4824, 0.351, 0.0626], ["N", 0.5724, 0.0154, 0.569], ["O", 0.1209, 0.8034, 0.517], ["Ta", 0.0746, 0.4165, 0.3522], ["O", 0.9794, 0.8857, 0.1607], ["N", 0.4507, 0.3035, 0.325], ["Ta", 0.8342, 0.9054, 0.0787], ["N", 0.2911, 0.425, 0.9288], ["N", 0.3333, 0.5965, 0.4835], ["O", 0.1769, 0.9116, 0.8003], ["O", 0.4399, 0.7933, 0.6455], ["Ta", 0.7002, 0.6712, 0.5026], ["O", 0.0203, 0.4742, 0.8336], ["O", 0.7273, 0.4846, 0.4778], ["O", 0.4123, 0.9947, 0.0615], ["O", 0.135, 0.5852, 0.3155], ["O", 0.4266, 0.0641, 0.3939], ["O", 0.2228, 0.8528, 0.2559], ["O", 0.4853, 0.8789, 0.2761], ["O", 0.6947, 0.3765, 0.2074], ["O", 0.7673, 0.014, 0.4289], ["O", 0.2071, 0.109, 0.3175], ["N", 0.4112, 0.4392, 0.7097], ["N", 0.3521, 0.1856, 0.5988], ["O", 0.6908, 0.6299, 0.1031]]}, "run_times": ["r²SCAN and HSE06 on the channel's crystal in our DFT code (8 atoms): 8 s on 16 vCPUs (Intel Xeon).", "melt, quench and vibrations of the glass with PET-MAD, 6 runs (98 atoms): 1,614 to 2,679 s each on 4 vCPUs (AMD EPYC).", "r²SCAN relaxation of the glass in our DFT code, 6 runs (98 atoms): 198 to 735 s each on 16 vCPUs (AMD EPYC, Intel Xeon).", "levels of the glass in our DFT code, once with HSE06 and twice with dielectric-dependent PBE0, 6 runs (98 atoms): 195 to 745 s each on 16 vCPUs (AMD EPYC, Intel Xeon).", "melt and quench of the insulator on the channel with PET-MAD, 10 runs (274 atoms): 684 to 1,624 s each on 16 vCPUs (AMD EPYC, Intel Xeon).", "r²SCAN relaxation of the stack in our DFT code, 10 runs (370 atoms): 190 to 437 s each on 16 vCPUs (AMD EPYC, Intel Xeon)."]}